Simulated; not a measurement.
{"formula": "HfTi2Mo", "space_group": "P4/mmm", "property": "electric field gradients and quadrupole couplings", "method": {"name": "r²SCAN", "program": "dft", "known_error": "In our tests on 74 crystals, 83 quadrupole couplings of various elements lay typically 10% from the measured ones, and within 25% four times in five, though small ones can be far off."}, "notes": ["The gradients are for atoms at rest. Vzz is the tensor's principal value of largest size. A coupling is the size of eQVzz/h, for the isotope's tabulated quadrupole moment Q (Stone, IAEA, INDC(NDS)-0833, 2021).", "Spin–orbit coupling is left out, which can move the gradients at and beside Hf. In our tests it moved some heavy elements' by next to nothing, and Bi's in Bi₂Se₃ by over half."], "caution": "Some of these results are doubtful; see the notes after them.", "values": {"sites": {"Hf": {"Vzz_1e21_V_per_m2": -9.11, "asymmetry": 0.0, "isotope": "177Hf", "quadrupole_coupling_size_MHz": 743, "highest_NQR_line_MHz": 159}, "Ti": {"Vzz_1e21_V_per_m2": 1.7, "asymmetry": 0.0, "Vzz_axis": "along c (towards a neighbouring Ti)", "isotope": "49Ti", "quadrupole_coupling_size_MHz": 10.1, "highest_NQR_line_MHz": 2.17}, "Mo": {"Vzz_1e21_V_per_m2": 6.76, "asymmetry": 0.0, "isotope": "95Mo", "quadrupole_coupling_size_MHz": 3.6, "highest_NQR_line_MHz": 1.08}}}, "structure": {"cell": {"a": 3.235, "c": 6.799}, "sites": [["Hf", "1a", 0, 0, 0], ["Ti", "2h", 0.5, 0.5, 0.2894], ["Mo", "1b", 0, 0, 0.5]], "relaxed_in": "r²SCAN", "starting_structure": "a calculated one from the Alexandria database"}, "ground_state": {"method": "r²SCAN", "program": "dft", "energy_above_hull_meV_per_atom": 71, "magnetic_order": "none"}, "notes_on_the_results": {"notes": ["At Hf and Mo, a coarser mesh of k-points may change the gradient by up to a quarter, or by 0.04 × 10²¹ V/m² where it is small.", "The remaining notes are on the crystal's structure and ground state.", "Another structure of this formula, one from Alexandria in space group Immm, lies 51 meV per atom below the crystal."]}, "run_times": {"this_property": ["r²SCAN single point with electric field gradients (4 atoms, 13,750 k-points): 35 s on 16 vCPUs (Intel Xeon).", "r²SCAN single point with electric field gradients (4 atoms, 5,408 k-points): 21 s on 4 vCPUs (Intel Xeon).", "Together these used 11 vCPU-minutes."]}}